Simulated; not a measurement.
{"subject": "Diffusion of one Ru adatom on bare AlN(10-10)", "series": ["Adatoms on bare AlN(10-10), in which the adatom changes", "Ru adatoms on bare faces of compounds and semiconductors, in which the substrate changes"], "substrate": "The cell has Al₄₈N₄₈ and one adatom, in 10.56 × 9.95 Å at 118°, and is 24.4 Å high. The slab was cut from the bulk crystal, with 4 bilayers and a bare, relaxed back. The lowest 2 are held. Its lattice constants are r²SCAN+rVV10's. The clean slab was relaxed in each semilocal method, also from one random shake, which found nothing lower by over 0.02 eV.", "method": {"r²SCAN+rVV10": "Plane-wave PAW in the DFT code, with a cutoff of 510 eV (the middle of a smooth one), 2 × 2 k-points centred on Γ, Gaussian smearing of 0.01 eV extrapolated to zero, and a dipole correction. Spin is collinear, with a free moment. Each site and saddle is converged to 0.03 eV/Å on DFT's own forces, and each saddle's DFT curvature along its path is negative or nearly zero, unless a doubt says otherwise. Forces had an SCF tolerance of 1e-6 eV an atom, which is looser than the default. Each energy had the default, and the program's search for lower electronic states.", "rev-vdW-DF2": "Converged in the same way in the same cell, with a cutoff of 510 eV. r²SCAN+rVV10's points didn't give its barriers, so it had a search of its own, from those paths.", "PBEsol": "Converged in the same way in the same cell, with a cutoff of 510 eV. Its points began at r²SCAN+rVV10's, and it had no search of its own for other sites or paths.", "HSE06+D3(BJ)": "Single points on r²SCAN+rVV10's structures, at 510 eV, with the search for lower electronic states. D3 has its published weights, under which its coefficients can jump along a path, so the barriers are HSE06's without it. Only each route's highest saddle was repeated.", "search": "The learned potential PET-MAD-S v1.6.0 and then PET-OMat-S v1.0.0, corrected to this case's 74 r²SCAN+rVV10 points, proposed the structures. From 14 unlike places it found 4 sites and traced 9 paths between sites. Exchange with the surface's atoms isn't covered. Every energy here is DFT's, but which sites a saddle joins, and the stability of each point in other directions, rest on that corrected potential. Routes that stop at a minimum beneath the surface weren't sought.", "left_out": "The energies have no zero-point or thermal part, and no spin–orbit coupling. The cell is neutral, and the surface has no defects but those named."}, "known_errors": ["Against 87 measured barriers on flat faces, mostly of metals, r²SCAN+rVV10's median error is 26% (0.08 eV), more often too high than too low, which misses our mark of 20%. Between cases that share an adatom or a substrate and differ by over 0.1 eV, it has the right order in 169 of 186 pairs, with a mean error of 47% of the mean difference. The measurements have errors too, and those of different laboratories sometimes differ severalfold. Only 9 of them aren't on metals (Ge(001), Si(001), TiO2(110), graphene), and there the median error is 31% (0.09 eV), or 26% in PBEsol.", "Against 26 measured adsorption energies of metal atoms, nearly all on metals, r²SCAN+rVV10's median error is 26% (0.53 eV; always guessing the measured median gives 15%), and it binds too strongly in 21. That misses our mark of 10%.", "A harder search from other starts, begun on another potential, was made for 19 random cases of this sort (4 slower ones, on the less symmetric faces above all, had not ended, and may do worse). It changed 1 of 18 barriers by over 0.03 eV (+0.12 eV), and 3 more had a value in only one of the searches. Rearranged structures are only met by chance, and it met one over 0.1 eV below the usual search's lowest in 4 of those cases. In one its lowest site was 0.1 eV (3%) lower.", "Thicker or wider slabs of this sort weren't tried with an adatom."], "meanings": "An adsorption energy is from the clean slab and the free atom, and is negative where the atom binds. A barrier for hopping is the highest saddle on the lowest route that was found from the adatom's lowest site to a copy of it, less that site's energy. A structure counts as rearranged, and not as a site, if an atom of the slab has left its place, or if the adatom lies over 2 Å below where it would touch the slab from above (by covalent radii).", "doubts": ["Some of these results are doubtful; see the notes after them."], "energies_eV": {"barrier for hopping, in the easiest direction": {"rev-vdW-DF2": 0.65}, "barrier for hopping, in any other direction": {"r²SCAN+rVV10": 1.085, "rev-vdW-DF2": 1.464, "PBEsol": 1.63, "HSE06": 1.058}, "adsorption energy": {"r²SCAN+rVV10": -3.031, "rev-vdW-DF2": -3.567, "PBEsol": -3.997, "HSE06+D3(BJ)": -2.959}}, "not_found": ["r²SCAN+rVV10 has no barrier for hopping in the easiest direction, as it didn't converge on a saddle at the top of the path."], "agreement_between_methods": ["The adsorption energy spans 1.038 eV among these 4 methods, or 31% of their mean size.", "They agree on the sign of each energy that more than one of them gives."], "rates_per_second": {"about": "At 25, 100, 250 and 400 °C, for crossing one copy of that saddle from the site that its barrier counts from, by transition-state theory with no tunnelling or recrossing. Every method takes r²SCAN+rVV10's prefactors, which treat the adatom alone, on a held slab, as a quantum harmonic oscillator. The prefactors haven't been checked against measurements, and an error of 0.1 eV in a barrier changes a rate 49-fold at 25 °C and 5.6-fold at 400 °C.", "hopping, in the easiest direction": {"prefactor": "1.5e12, 1.5e12, 1.5e12, 1.5e12 (assumed to be that for hopping in any other direction, so these rates may be tenfold off or more)", "rev-vdW-DF2": "1.5e1, 2.5e3, 8.1e5, 2.0e7"}, "hopping, in any other direction": {"prefactor": "1.5e12, 1.5e12, 1.5e12, 1.5e12 (from vibrations of 1.5, 3.5 and 5.1 THz at the site, and 3.8 and 4.6 THz across the saddle)", "r²SCAN+rVV10": "6.8e-7, 3.3e-3, 5.2e1, 1.1e4", "rev-vdW-DF2": "2.7e-13, 2.5e-8, 1.2e-2, 1.6e1", "PBEsol": "4.2e-16, 1.4e-10, 2.9e-4, 9.3e-1", "HSE06": "1.9e-6, 7.6e-3, 9.5e1, 1.8e4", "fastest_over_slowest": "4.7e9, 5.3e7, 3.2e5, 1.9e4"}}, "routes_in_r²SCAN+rVV10": {"barrier for hopping, in any other direction": "The route runs across [1-210]. On the corrected potential the route has 2 moves, of 1.8 and 3.1 Å, and advances by (-2.4, 4.4) Å."}, "sites_and_saddles_in_r²SCAN+rVV10": {"lowest site": {"nearest_neighbours_A": "2 N at 2.19, 2 Al at 2.53, 1 Al at 2.70", "height_over_the_clean_slab's_outermost_atom_A": 1.54, "most_displaced_atom_of_the_slab": "Al, by 0.22 Å", "adatom's_Bader_charge_e": -0.2, "adatom's_Hirshfeld_moment_muB": 2.08, "cell's_moment_muB": 2.0, "highest_filled_and_lowest_empty_level_at_the_sampled_k_points_from_the_vacuum_eV": {"r²SCAN+rVV10": [-4.26, -3.18], "HSE06+D3(BJ)": [-4.77, -2.78]}, "atoms_around_the_adatom_A": "Ru 0.00 0.00 0.00; N 1.07 1.15 -1.53; N -1.55 -0.26 -1.53; Al -0.64 -1.88 -1.57; Al 1.92 -0.51 -1.57; Al -0.52 0.98 -2.46; N 0.96 -1.79 -2.51; N -1.41 2.64 -2.42; Al 2.22 2.40 -2.28; Al -3.23 -0.51 -2.28"}, "saddle of the hop in another direction": {"energy_over_the_lowest_site_eV": 1.085, "nearest_neighbours_A": "2 Al at 2.39", "height_over_the_clean_slab's_outermost_atom_A": 1.61, "most_displaced_atom_of_the_slab": "Al, by 0.08 Å", "adatom's_Bader_charge_e": -0.25, "adatom's_Hirshfeld_moment_muB": 1.95, "cell's_moment_muB": 2.0, "highest_filled_and_lowest_empty_level_at_the_sampled_k_points_from_the_vacuum_eV": {"r²SCAN+rVV10": [-4.49, -3.36], "HSE06+D3(BJ)": [-5.16, -2.97]}, "adatom's_rough_share_of_the_motion_along_the_path": 0.95, "atoms_around_the_adatom_A": "Ru 0.00 0.00 0.00; Al -1.53 -0.53 -1.76; Al 1.29 0.98 -1.76; N 0.21 -0.40 -2.45; N -2.33 1.07 -1.61; N 0.40 2.53 -1.61; Al 1.10 -2.06 -2.37; Al -1.23 2.31 -2.38; N 2.75 -1.85 -1.60; N 0.01 -3.31 -1.60; N -2.55 -1.88 -2.47; N 2.98 1.08 -2.47"}, "other site 1": {"energy_over_the_lowest_site_eV": 0.222, "nearest_neighbours_A": "2 N at 2.39, 1 Al at 2.49, 1 N at 2.56, 2 Al at 2.73", "height_over_the_clean_slab's_outermost_atom_A": 1.37, "most_displaced_atom_of_the_slab": "Al, by 0.23 Å", "adatom's_Bader_charge_e": -0.19, "adatom's_Hirshfeld_moment_muB": 3.21, "cell's_moment_muB": 4.0, "highest_filled_and_lowest_empty_level_at_the_sampled_k_points_from_the_vacuum_eV": {"r²SCAN+rVV10": [-4.61, -3.78]}, "atoms_around_the_adatom_A": "Ru 0.00 0.00 0.00; N -0.68 -1.86 -1.34; N 1.93 -0.47 -1.34; Al 0.36 -0.68 -2.36; N -0.52 0.98 -2.30; Al -2.18 0.90 -1.37; Al 0.46 2.31 -1.37; Al 0.10 -3.46 -1.57; Al 2.82 -2.01 -1.57; Al -2.39 -2.10 -2.11; Al 3.08 0.81 -2.11; N -3.26 -0.44 -2.17; N 2.17 2.46 -2.17; N -3.06 2.46 -1.38; N -0.34 3.92 -1.38"}, "other site 2": {"energy_over_the_lowest_site_eV": 0.315, "nearest_neighbours_A": "1 N at 1.96, 1 Al at 2.41", "height_over_the_clean_slab's_outermost_atom_A": 1.88, "most_displaced_atom_of_the_slab": "Al, by 0.26 Å", "adatom's_Bader_charge_e": -0.21, "adatom's_Hirshfeld_moment_muB": 1.93, "cell's_moment_muB": 2.0, "highest_filled_and_lowest_empty_level_at_the_sampled_k_points_from_the_vacuum_eV": {"r²SCAN+rVV10": [-3.74, -2.61]}, "atoms_around_the_adatom_A": "Ru 0.00 0.00 0.00; N -0.05 0.45 -1.91; Al 0.84 -1.25 -1.88; Al -1.72 0.21 -2.69; Al 1.07 1.71 -2.67; N -2.78 -1.02 -1.88; N -0.24 -2.49 -2.75; N 2.69 1.90 -1.88; Al -1.93 -2.56 -2.05; N 2.49 -1.03 -2.73; Al 3.50 0.34 -2.06"}}, "in_the_other_searches": {"rev-vdW-DF2": {"lowest site": {"nearest_neighbours_A": "2 N at 2.09, 2 Al at 2.52, 1 Al at 2.59", "size_of_the_adatom's_moment_muB": 0.0}, "saddle of the easiest hop": {"nearest_neighbours_A": "1 N at 1.93, 1 Al at 2.38", "size_of_the_adatom's_moment_muB": 1.85}}}, "clean_surface": {"band_edges_on_a_Γ_centred_2x2_mesh_from_the_vacuum_eV": {"r²SCAN+rVV10": [-5.83, -2.68], "HSE06+D3(BJ)": [-6.3, -2.43]}, "the_same_at_the_k_points_of_the_adatom's_runs,_which_can_miss_the_edges": {"r²SCAN+rVV10": [-5.83, -2.68], "HSE06+D3(BJ)": [-6.3, -2.43]}}, "free_atom": {"moment_muB": {"r²SCAN+rVV10": 4.0, "rev-vdW-DF2": 4.0, "PBEsol": 4.0, "HSE06+D3(BJ)": 4.0}}, "notes_on_the_results": {"doubts": ["In rev-vdW-DF2 the spin differs between a site and its saddle. The barrier assumes that it changes freely, and a crossing of the two states elsewhere on the path could lie higher.", "In rev-vdW-DF2 and PBEsol the spin differs between a site and its saddle. The barrier assumes that it changes freely, and a crossing of the two states elsewhere on the path could lie higher.", "The methods give the adatom unlike spins at its lowest site, with 2.1 μB in r²SCAN+rVV10, 0.0 μB in rev-vdW-DF2, 0.0 μB in PBEsol and 2.1 μB in HSE06+D3(BJ)."]}, "run_times": ["r²SCAN+rVV10 relaxation of a clean slab (96 atoms): 56 s on 16 vCPUs (AMD EPYC).", "search for sites and paths on the learned potential PET-MAD-S v1.6.0 (97 atoms): 252 s on 8 vCPUs (AMD EPYC).", "r²SCAN+rVV10 single points that steer the search in the DFT code, 10 runs (97 atoms): 78 to 202 s each on 16 vCPUs (AMD EPYC).", "search for sites and paths on the learned potential PET-OMat-S v1.0.0, corrected to the DFT points so far, 10 runs (97 atoms): 142 to 554 s each on 8 vCPUs (AMD EPYC).", "r²SCAN+rVV10 points that settle a minimum, and its search for lower states, in the DFT code, 3 runs (97 atoms): 218 to 433 s each on 16 vCPUs (AMD EPYC).", "r²SCAN+rVV10 points that settle a saddle, and its search for lower states, in the DFT code, 6 runs (97 atoms): 652 to 8,732 s each on 16 vCPUs (AMD EPYC).", "r²SCAN+rVV10 single point of a clean slab, with the search for lower states, in the DFT code (96 atoms): 42 s on 16 vCPUs (AMD EPYC).", "r²SCAN+rVV10 states of a free atom in the DFT code (1 atoms): 43 s on 8 vCPUs (AMD EPYC).", "r²SCAN+rVV10 single point of a clean slab, for its band edges, in the DFT code (96 atoms): 10 s on one H200.", "r²SCAN+rVV10 single points for the adatom's vibrations in the DFT code, 2 runs (97 atoms): 169 to 372 s each on 16 vCPUs (AMD EPYC).", "rev-vdW-DF2 relaxation of a clean slab, 2 runs (96 atoms): 24 to 69 s each on 16 vCPUs (AMD EPYC).", "rev-vdW-DF2 single point of a clean slab, with the search for lower states, in the DFT code (96 atoms): 47 s on 16 vCPUs (AMD EPYC).", "rev-vdW-DF2 states of a free atom in the DFT code (1 atoms): 30 s on 8 vCPUs (AMD EPYC).", "rev-vdW-DF2 points that settle a minimum, and its search for lower states, in the DFT code, 2 runs (97 atoms): 229 to 931 s each on 16 vCPUs (AMD EPYC).", "rev-vdW-DF2 points that settle a saddle, and its search for lower states, in the DFT code, 2 runs (97 atoms): 143 to 784 s each on 16 vCPUs (AMD EPYC).", "rev-vdW-DF2 single points that steer the search in the DFT code, 6 runs (97 atoms): 36 to 176 s each on 16 vCPUs (AMD EPYC).", "PBEsol relaxation of a clean slab, 2 runs (96 atoms): 17 to 50 s each on 16 vCPUs (AMD EPYC).", "PBEsol single point of a clean slab, with the search for lower states, in the DFT code (96 atoms): 44 s on 16 vCPUs (AMD EPYC).", "PBEsol states of a free atom in the DFT code (1 atoms): 14 s on 8 vCPUs (AMD EPYC).", "PBEsol points that settle a minimum, and its search for lower states, in the DFT code (97 atoms): 306 s on 16 vCPUs (AMD EPYC).", "PBEsol points that settle a saddle, and its search for lower states, in the DFT code (97 atoms): 161 s on 16 vCPUs (AMD EPYC).", "HSE06+D3(BJ) single point of a clean slab, with the search for lower states, in the DFT code (96 atoms): 28 s on one H100.", "HSE06+D3(BJ) states of a free atom in the DFT code (1 atoms): 48 s on 8 vCPUs (AMD EPYC).", "HSE06+D3(BJ) single point of a clean slab, for its band edges, in the DFT code (96 atoms): 8 s on one H100.", "HSE06+D3(BJ) single points, with the search for lower states, in the DFT code (97 atoms): 61 s on one H200."]}